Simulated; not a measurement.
{"formula": "Y2Ni2Au", "space_group": "Cmmm", "property": "relaxed structure and formation energy", "method": {"name": "r²SCAN", "program": "our DFT code", "known_error": "On alloys and other crystals with few anions or none in our tests, it missed measured formation enthalpies by 0.05 eV per atom and volumes by 1.5% on average. Its competing phases and elements may have used one too. Put on one zero, their energies agreed within 0.13 meV per atom in nine of ten, but about one magnetic run in fifty ended in another state."}, "notes": ["A learned potential took the relaxation's first steps, and DFT finished it. No distortion of lower symmetry was looked for, except any that an order of spins or orbitals brings, so the crystal may be unstable against one.", "The values with spin–orbit coupling rest on a further run, with no atom moved. All the others leave it out. In our tests on six compounds, our DFT code and VASP differed by 0.01 eV per atom on average in the coupling's effect on the formation energy.", "The hull is built from a list of measured and predicted phases of these elements, in the same method. Most of those were relaxed by a learned potential and then loosely by DFT, which in a few left the potential's cell as it was.", "In our tests the cohesive energies of 22 transition metals missed by 0.4 eV per atom on average, and a compound carries its elements' errors in proportion.", "The states at the Fermi level are averaged over about 0.1 eV.", "The formation energy is relative to hcp Y (ferromagnetic in r²SCAN, unlike the real metal; the moments lower it by about 40 meV per atom), ferromagnetic fcc Ni and fcc Au.", "Our list of phases has no other structure of this formula, so none was compared."], "structure": {"cell": {"a": 3.803, "b": 13.628, "c": 3.67}, "sites": [["Y", "4i", 0, 0.13, 0], ["Ni", "4j", 0, 0.3009, 0.5], ["Au", "2c", 0.5, 0, 0.5]], "relaxed_in": "r²SCAN", "before_relaxation": {"source": "a calculated one from the Alexandria database", "space_group": "Cmmm", "cell": {"a": 3.901, "b": 13.735, "c": 3.636}, "sites": [["Y", "4i", 0, 0.1305, 0], ["Ni", "4j", 0, 0.3012, 0.5], ["Au", "2c", 0.5, 0, 0.5]]}}, "values": {"formation_energy_eV_per_atom": -0.589, "energy_above_hull_meV_per_atom": 17, "cohesive_energy_eV_per_atom": 4.78, "band_gap_eV": 0.0, "states_at_fermi_level_per_eV_per_atom": 0.72, "unenhanced_sommerfeld_coefficient_mJ_per_K2_per_mol_of_atoms": 1.7, "density_g_per_cm3": 8.59, "volume_Å3_per_atom": 19.02, "magnetic_order": "none", "formation_energy_with_spin_orbit_eV_per_atom": -0.6, "band_gap_with_spin_orbit_eV": 0.0, "states_at_fermi_level_with_spin_orbit_per_eV_per_atom": 0.75, "dimensions_of_bonding": 3, "is_polar": false, "nearest_neighbours_Å": {"Ni–Ni": 2.35, "Ni–Au": 2.71, "Y–Ni": 2.81}, "neighbours": {"Y": "6 Ni (4 at 2.81 and 2 at 2.97 Å), 4 Au at 3.18 Å and 3 Y (1 at 3.54 and 2 at 3.67 Å)", "Ni": "2 Ni at 2.35 Å (108° apart), 1 Au at 2.71 Å and 6 Y (4 at 2.81 and 2 at 2.97 Å)", "Au": "2 Ni at 2.71 Å (180° apart) and 8 Y at 3.18 Å"}, "shortest_distances_of_other_pairs_Å": {"Au–Au": 3.67}, "lowest_mixture_of_other_formulas": [{"formula": "Y15Ni32", "space_group": "F-43m", "share_of_atoms": 0.553, "formation_energy_eV_per_atom": -0.371, "structure_is_from": "the Materials Project"}, {"formula": "YAu", "space_group": "Cmcm", "share_of_atoms": 0.4, "formation_energy_eV_per_atom": -0.957, "structure_is_from": "the Materials Project"}, {"formula": "YNi", "space_group": "Pnma", "share_of_atoms": 0.047, "formation_energy_eV_per_atom": -0.374, "structure_is_from": "the Materials Project"}], "energy_above_that_mixture_meV_per_atom": 17}, "notes_on_the_results": {"notes": ["The relaxed crystal is itself among the listed phases, one from Alexandria.", "No lower state came from starting with parallel or opposed spins."]}, "run_times": {"relaxation_and_ground_state": ["The learned potential PET-OMat, first guess at the structure, which DFT may not use (5 atoms): 11 s on 4 vCPUs (AMD EPYC).", "Our DFT code, r²SCAN single point, 11 runs: from 10 s (5 atoms, 336 k-points, light settings) to 42 s (10 atoms, 168 k-points, spin-polarised, light settings) on 4 vCPUs (AMD EPYC), summing to 3.9 min.", "Our DFT code, r²SCAN single point (10 atoms, 168 k-points, spin-polarised, light settings): 12 s on 16 vCPUs (AMD EPYC).", "Our DFT code, r²SCAN relaxation (5 atoms, 400 k-points, 5 steps): 25 s on 4 vCPUs (AMD EPYC).", "Our DFT code, r²SCAN relaxation (5 atoms, 896 k-points, 5 steps): 13 s on 16 vCPUs (AMD EPYC).", "Our DFT code, r²SCAN single point with band energies (5 atoms, 448 k-points, bands at 369 k-points): 31 s on 4 vCPUs (AMD EPYC).", "Our DFT code, r²SCAN single point with density of states (5 atoms, 256 k-points, 2,048-point k-mesh for the density of states): 19 s on 4 vCPUs (AMD EPYC).", "Our DFT code, r²SCAN+SOC single point with density of states (5 atoms, 256 k-points, 2,048-point k-mesh for the density of states): 20 s on 16 vCPUs (AMD EPYC).", "Together these used 33 vCPU-minutes."]}}